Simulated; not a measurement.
{"material": "amorphous SiO₂/largely crystalline HfO₂ with an oxide layer of 50% Be and 50% In", "family": "dipole layers between amorphous silica and largely crystalline hafnia", "design": {"dopant": "Be", "codopant": "In", "share": 50}, "added_cations_1e14_per_cm2": {"Be": 3.63, "In": 3.63}, "method": "Learned potentials made this structure. NEP89 quenched the two films, and PET-MAD relaxed them, and then, with every mass set to 25 u, melted the middle of the stack at 5000 K, held it at 3200 K for 4.5 ps, cooled it to 1400 K in 9 ps and then to 100 K, and relaxed it. r²SCAN at 500 eV (PAW, Γ point, dipole correction) then relaxed it for up to 12 steps, towards 0.12 eV/Å. Atoms tagged 0 stayed where the potentials put them, and those tagged 2 moved as one body. The undoped stacks' and crystalline oxides' values were calculated beforehand in the DFT code, with the same PAW files. A threshold shift is the vacuum step of a blank, which is the same stack with a layer of HfO₂, less this stack's.", "check_against_measurements": "This method missed its check: for six elements, differences between mean shifts were 0.32 V off, where 0.25 was allowed and predicting no change gives 0.44. That supports a large change's direction, and not its size. The other quantities are unchecked. No measured shift was compared for Be. No measured shift was compared for In.", "limits": "There is no silicon channel, gate metal or fixed charge, and the layer was put at the interface by hand. The potentials have no explicit long-range electrostatics. PET-MAD's energies favour large dipoles more than r²SCAN's do, so it probably exaggerates differences between layers. The slab's free faces can set its gap. The melt's height is fixed by an assumed volume for each oxide, which the added thickness mostly repeats.", "note": "This is one small glass. Its step scatters from glass to glass by 0.6 to 1.2 V, depending on the layer, so only the mean of many is a prediction. A state's shares are as the DFT code divides it among the atoms, and another division would give other shares.", "zero_of_the_shifts": "The blank only adds HfO₂ to HfO₂, which should shift nothing, yet its vacuum step lies 0.26 ± 0.05 V from that of the stack with no layer, for an unknown cause. So the zero of these shifts is unsure by about that much, and those from the blank were mostly more negative than the measured ones. This layer's mean shift is negative from the blank and positive from the stack with no layer, so the calculation doesn't show which way it moves a threshold.", "threshold_shift_of_all_cells_V": {"mean": -0.078, "standard_error": 0.077, "cells": 125, "mean_from_the_stack_with_no_layer": 0.182}, "r2SCAN": {"vacuum_step_hafnia_less_silica_eV": -1.248, "slab_gap_eV": 3.734, "highest_filled_state_shares": {"Si": 0.02, "O": 0.94, "Hf": 0.01, "In": 0.01, "Be": 0.02}, "lowest_empty_state_shares": {"Si": 0.07, "O": 0.55, "Hf": 0.06, "In": 0.31, "Be": 0.01}, "threshold_shift_V": -0.144, "largest_force_left_eV_per_angstrom": 0.045, "dopants": {"Be": {"effective_coordination_number": 3.58, "oxygen_bond_angstrom": 1.609, "share_of_its_oxygens_on_Si": 0.38, "share_of_its_oxygens_on_Hf": 0.62}, "In": {"effective_coordination_number": 4.73, "oxygen_bond_angstrom": 2.123, "share_of_its_oxygens_on_Si": 0.63, "share_of_its_oxygens_on_Hf": 0.47}}, "Si_O_Si_bridges": 40, "oxygens_on_one_Si": 16, "O_O_bonds": 0}, "structure_from_the_learned_potentials": {"cell_angstrom": [10.5, 10.5, 28.0], "elements": "Si O O O O O O O O O Si Si O Si O O O O O Si O O Si Si Si O O Si O O O O O Si Si Si Si O O O Si O Si O O Si O Si O O O O O O O Si Si O O Si O Si Si O O Si O O O O O Si Hf Hf O Hf Hf O O O Hf O Hf O O O O O O O O O O O Hf Hf O O O O O O O O O O O Hf O O O Hf O Hf Hf O Hf O O Hf O Hf Hf O O Hf O O Hf O O Hf Hf O Hf O O O Hf O Hf O O Hf O In In O Be O O O Be In Be Be O O O O In O", "tags": "010010000000111110100001100110100011110101010110101010110010011000011110111212122212222222211122112221121221121212111212122211122111212111121221111111111111111111", "positions_angstrom": [[1.001, 0.464, 6.219], [0.318, 0.324, 10.477], [0.733, 9.462, 5.592], [10.414, 1.648, 5.878], [1.783, 8.314, 14.543], [9.079, 9.995, 8.556], [3.467, 5.588, 7.431], [7.79, 6.24, 5.231], [2.524, 7.428, 5.606], [0.857, 7.606, 7.544], [3.625, 1.691, 6.683], [9.263, 5.832, 5.814], [1.822, 2.027, 13.89], [6.01, 9.634, 11.199], [9.939, 8.508, 13.37], [9.117, 5.182, 12.161], [6.021, 5.681, 12.143], [1.061, 4.887, 7.781], [3.399, 0.262, 15.081], [0.24, 6.236, 8.174], [2.949, 3.075, 7.17], [9.174, 3.035, 7.911], [0.988, 7.881, 5.942], [8.957, 5.776, 10.603], [2.56, 3.924, 11.197], [4.939, 6.402, 5.283], [7.831, 2.153, 5.853], [1.738, 2.81, 15.367], [10.322, 6.257, 9.781], [4.55, 7.909, 7.363], [4.804, 1.868, 10.102], [6.599, 3.22, 7.911], [0.977, 0.293, 7.825], [2.572, 4.368, 8.044], [2.812, 0.701, 13.673], [10.44, 0.136, 9.018], [0.61, 9.354, 14.08], [7.447, 9.35, 10.454], [10.41, 6.859, 5.221], [5.823, 8.264, 12.034], [3.802, 6.824, 6.398], [7.968, 2.274, 10.06], [9.294, 2.764, 6.287], [8.116, 4.805, 9.625], [5.089, 1.95, 6.015], [6.337, 6.937, 11.185], [2.864, 4.274, 9.62], [7.906, 3.385, 8.888], [1.312, 2.927, 11.161], [3.947, 0.714, 7.916], [6.253, 0.615, 11.794], [9.305, 6.053, 7.438], [3.951, 0.96, 12.584], [6.349, 5.993, 7.393], [1.531, 10.295, 13.018], [5.002, 1.97, 11.744], [7.565, 9.588, 8.887], [6.233, 4.165, 5.456], [0.362, 6.127, 15.169], [6.339, 5.727, 5.786], [6.504, 0.295, 8.661], [4.976, 0.569, 9.157], [1.763, 6.957, 15.366], [2.498, 0.951, 5.771], [7.126, 8.416, 7.868], [6.422, 2.822, 6.324], [9.533, 4.225, 5.562], [7.961, 7.004, 10.933], [5.682, 7.027, 9.682], [3.952, 3.332, 11.922], [4.76, 9.763, 10.128], [5.906, 7.376, 8.098], [0.038, 5.686, 17.517], [8.812, 2.971, 18.59], [8.999, 1.852, 16.755], [8.846, 7.131, 22.35], [5.271, 8.428, 18.615], [1.842, 8.386, 20.766], [3.586, 1.834, 18.61], [1.846, 0.411, 20.96], [3.595, 9.798, 21.249], [5.345, 8.386, 20.768], [5.39, 3.013, 18.581], [0.098, 5.982, 22.773], [3.595, 3.175, 22.721], [8.845, 5.659, 20.964], [0.095, 8.421, 22.722], [5.344, 3.135, 20.764], [7.091, 3.174, 22.72], [7.094, 8.424, 22.725], [3.596, 0.734, 22.774], [1.878, 9.849, 17.283], [3.69, 4.283, 19.134], [5.916, 6.96, 17.394], [3.595, 4.546, 21.249], [0.095, 9.796, 21.252], [8.903, 4.324, 16.96], [8.266, 3.146, 14.484], [0.096, 3.173, 22.718], [7.094, 0.734, 22.779], [1.846, 3.136, 20.764], [7.104, 9.138, 19.183], [0.149, 7.103, 18.944], [3.596, 5.984, 22.776], [3.617, 9.645, 19.095], [8.844, 8.386, 20.768], [5.347, 0.41, 20.96], [0.042, 0.39, 17.201], [1.571, 7.174, 16.967], [5.344, 5.66, 20.961], [2.364, 5.209, 12.194], [7.095, 9.796, 21.254], [1.804, 1.841, 16.714], [1.847, 7.131, 22.348], [7.105, 0.601, 16.726], [5.361, 4.376, 16.969], [7.096, 4.349, 13.342], [8.844, 0.41, 20.965], [5.245, 1.946, 16.62], [5.346, 1.881, 22.348], [7.698, 5.882, 14.772], [8.845, 1.882, 22.349], [5.345, 7.131, 22.35], [7.094, 5.985, 22.774], [3.569, 7.19, 18.641], [3.632, 0.438, 17.093], [7.084, 1.778, 18.536], [0.096, 0.734, 22.775], [1.846, 1.883, 22.347], [8.673, 6.833, 17.389], [8.737, 9.822, 17.229], [1.873, 8.358, 18.657], [7.094, 4.547, 21.249], [0.066, 9.637, 19.05], [0.096, 4.547, 21.248], [0.138, 1.85, 18.72], [7.116, 4.326, 19.005], [0.286, 3.433, 15.333], [8.937, 8.397, 18.663], [1.848, 5.661, 20.958], [7.189, 5.603, 16.747], [3.591, 8.425, 22.719], [8.844, 3.135, 20.766], [1.874, 3.003, 18.65], [6.408, 2.831, 12.182], [9.438, 6.586, 13.732], [3.752, 4.841, 13.628], [1.788, 4.573, 17.386], [7.58, 1.773, 11.482], [3.2, 6.2, 15.234], [7.31, 0.71, 14.862], [0.115, 10.362, 15.225], [9.286, 3.171, 15.725], [3.67, 5.61, 17.356], [8.119, 1.635, 13.985], [4.872, 3.303, 15.764], [8.763, 1.446, 12.56], [5.5, 4.085, 14.475], [10.452, 4.358, 19.109], [5.405, 9.868, 17.152], [0.24, 1.584, 12.169], [3.229, 3.51, 15.337]]}, "structure_after_r2SCAN": {"cell_angstrom": [10.5, 10.5, 28.0], "elements": "Si O O O O O O O O O Si Si O Si O O O O O Si O O Si Si Si O O Si O O O O O Si Si Si Si O O O Si O Si O O Si O Si O O O O O O O Si Si O O Si O Si Si O O Si O O O O O Si Hf Hf O Hf Hf O O O Hf O Hf O O O O O O O O O O O Hf Hf O O O O O O O O O O O Hf O O O Hf O Hf Hf O Hf O O Hf O Hf Hf O O Hf O O Hf O O Hf Hf O Hf O O O Hf O Hf O O Hf O In In O Be O O O Be In Be Be O O O O In O", "tags": "010010000000111110100001100110100011110101010110101010110010011000011110111212122212222222211122112221121221121212111212122211122111212111121221111111111111111111", "positions_angstrom": [[1.001, 0.464, 6.219], [0.326, 0.432, 10.444], [0.733, 9.462, 5.592], [10.414, 1.648, 5.878], [1.88, 8.426, 14.269], [9.079, 9.995, 8.556], [3.467, 5.588, 7.431], [7.79, 6.24, 5.231], [2.524, 7.428, 5.606], [0.857, 7.606, 7.544], [3.625, 1.691, 6.683], [9.263, 5.832, 5.814], [1.932, 2.11, 13.708], [6.028, 9.702, 11.199], [10.011, 8.612, 13.153], [9.156, 5.188, 12.1], [5.895, 5.763, 12.151], [1.061, 4.887, 7.781], [3.494, 0.333, 14.885], [0.24, 6.236, 8.174], [2.949, 3.075, 7.17], [9.174, 3.035, 7.911], [0.988, 7.881, 5.942], [8.937, 5.79, 10.569], [2.605, 4.037, 11.162], [4.939, 6.402, 5.283], [7.831, 2.153, 5.853], [1.886, 2.982, 15.123], [10.293, 6.292, 9.768], [4.55, 7.909, 7.363], [4.868, 1.95, 10.012], [6.599, 3.22, 7.911], [0.977, 0.293, 7.825], [2.572, 4.368, 8.044], [2.89, 0.774, 13.489], [10.43, 0.163, 9.007], [0.699, 9.461, 13.832], [7.445, 9.33, 10.447], [10.41, 6.859, 5.221], [5.812, 8.337, 12.039], [3.802, 6.824, 6.398], [8.022, 2.258, 10.02], [9.294, 2.764, 6.287], [8.077, 4.82, 9.612], [5.089, 1.95, 6.015], [6.286, 7.003, 11.192], [2.938, 4.307, 9.588], [7.906, 3.385, 8.888], [1.297, 3.122, 11.115], [3.947, 0.714, 7.916], [6.33, 0.691, 11.729], [9.305, 6.053, 7.438], [4.033, 1.026, 12.416], [6.349, 5.993, 7.393], [1.626, 10.397, 12.792], [5.067, 2.081, 11.642], [7.565, 9.588, 8.887], [6.233, 4.165, 5.456], [0.487, 6.258, 14.97], [6.339, 5.727, 5.786], [6.504, 0.295, 8.661], [4.984, 0.6, 9.144], [1.898, 7.088, 15.114], [2.498, 0.951, 5.771], [7.126, 8.416, 7.868], [6.422, 2.822, 6.324], [9.533, 4.225, 5.562], [7.918, 6.984, 10.98], [5.661, 7.063, 9.683], [4.002, 3.414, 11.851], [4.762, 9.827, 10.152], [5.906, 7.376, 8.098], [0.169, 5.882, 17.255], [8.971, 3.146, 18.331], [9.138, 2.0, 16.529], [8.983, 7.358, 22.072], [5.407, 8.617, 18.362], [1.979, 8.612, 20.488], [3.703, 2.033, 18.393], [1.982, 0.638, 20.683], [3.732, 10.024, 20.972], [5.481, 8.612, 20.49], [5.489, 3.183, 18.328], [0.235, 6.208, 22.496], [3.731, 3.401, 22.443], [8.982, 5.886, 20.686], [0.232, 8.648, 22.445], [5.48, 3.362, 20.487], [7.228, 3.4, 22.442], [7.231, 8.651, 22.448], [3.733, 0.961, 22.496], [1.993, 10.029, 17.03], [3.814, 4.498, 18.872], [6.05, 7.115, 17.211], [3.732, 4.773, 20.972], [0.232, 10.023, 20.974], [9.078, 4.475, 16.704], [8.383, 3.217, 14.332], [0.232, 3.4, 22.441], [7.231, 0.961, 22.501], [1.982, 3.363, 20.487], [7.239, 9.401, 18.889], [0.292, 7.31, 18.683], [3.732, 6.21, 22.499], [3.753, 9.856, 18.818], [8.981, 8.612, 20.49], [5.484, 0.637, 20.682], [0.174, 0.557, 16.94], [1.716, 7.354, 16.708], [5.481, 5.887, 20.683], [2.481, 5.366, 12.089], [7.231, 10.023, 20.976], [1.948, 2.022, 16.478], [1.983, 7.358, 22.07], [7.225, 0.71, 16.568], [5.454, 4.538, 16.748], [7.257, 4.408, 13.217], [8.981, 0.636, 20.687], [5.338, 2.1, 16.412], [5.482, 2.108, 22.07], [7.802, 5.974, 14.613], [8.982, 2.109, 22.072], [5.481, 7.358, 22.072], [7.23, 6.212, 22.496], [3.697, 7.398, 18.387], [3.756, 0.609, 16.871], [7.214, 1.994, 18.306], [0.232, 0.961, 22.497], [1.983, 2.11, 22.07], [8.792, 6.982, 17.185], [8.891, 9.961, 16.948], [1.997, 8.546, 18.388], [7.23, 4.774, 20.972], [0.187, 9.84, 18.783], [0.233, 4.774, 20.971], [0.278, 2.04, 18.469], [7.267, 4.574, 18.68], [0.42, 3.57, 15.071], [9.068, 8.578, 18.403], [1.984, 5.888, 20.68], [7.306, 5.714, 16.633], [3.728, 8.652, 22.442], [8.981, 3.362, 20.488], [1.996, 3.203, 18.385], [6.48, 2.927, 12.055], [9.497, 6.712, 13.596], [4.04, 5.104, 13.381], [1.92, 4.762, 17.117], [7.631, 1.784, 11.43], [3.358, 6.381, 15.002], [7.372, 0.789, 14.709], [0.227, 10.498, 14.965], [9.446, 3.316, 15.52], [3.799, 5.81, 17.104], [8.218, 1.701, 13.877], [4.958, 3.446, 15.545], [8.831, 1.49, 12.472], [5.664, 4.168, 14.324], [10.594, 4.558, 18.847], [5.517, 10.017, 16.887], [0.299, 1.723, 12.102], [3.362, 3.68, 15.086]]}, "run_times": ["melt and quench of 2 cells with the learned potential PET-MAD, 64 runs (162 atoms): 2,107 to 5,176 s each on 4 vCPUs (AMD EPYC, Intel Xeon).", "r²SCAN relaxation, 128 runs (162 atoms): 114 to 849 s each on 16 vCPUs (AMD EPYC, Intel Xeon).", "HSE06 single point, 4 runs (162 atoms): 663 to 802 s each on 16 vCPUs (Intel Xeon)."]}